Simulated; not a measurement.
{"formula": "Mg2ZrZn9", "space_group": "R-3m", "property": "optical response and colour of a metal", "method": {"name": "r²SCAN", "program": "our DFT code", "known_error": "In our tests on 21 metals, its reflectance near 633 nm missed the measured one by 4 percentage points in the median, but by 19 to 28 in copper, TiN and AuAl₂, and in an earlier test by 38 in VN."}, "notes": ["The spectrum is that of independent particles, without local fields or spin–orbit coupling. The free electrons' damping isn't calculated, but taken as 0.1 eV. The transitions between bands are smeared by 0.1 eV, and their lifetimes, which would smooth peaks and dips, are left out.", "A reflectance is a flat surface's at normal incidence, and the colour is that of its mirror reflection in daylight. They and ε are means over polarisations. The film is free-standing and has that mean ε, and the sunlight is AM1.5G. The sphere is far smaller than the wavelength, and a value for a range is a mean over photon energy. The dip is the lowest clear local minimum from 390 to 750 nm, and its place is only rough.", "The lowest plasmon is taken as the first energy at which ε₁ rises through zero with an ε₂ under 2, or under 5 if that zero is sharp. The strongest peak of energy loss can lie far higher. Over 8 eV ε₁ often grazes zero, so the plasmon can be many eV wide, and another zero could have counted. Its energy hasn't been tested against measurement."], "values": {"unscreened_plasma_energy_of_free_electrons_eV": 3.59, "least_unscreened_plasma_energy_over_polarisations_eV": 3.02, "polarisation_of_plasmon_and_onset": "across c", "lowest_plasmon_eV": 13.2, "interband_onset_eV": null, "reflectance_percent": {"450 nm": 62, "550 nm": 61, "633 nm": 57, "650 nm": 58}, "permittivity_at_633_nm": {"ε1": 2.9, "ε2": 28}, "dip_in_reflectance": {"wavelength_nm": 630, "reflectance_percent": 57}, "interband_ε2": {"0.5 eV": 109, "0.75 eV": 43, "1 eV": 30, "1.25 eV": 36, "1.5 eV": 39, "2 eV": 28, "3 eV": 26, "5 eV": 4.6}, "colour_CIELAB": {"L*": 82, "a*": -1, "b*": -2, "C*": 2}, "sunlight_absorbed_by_an_opaque_piece_percent": 37, "daylight_through_a_10_nm_film_percent": 14, "width_of_hyperbolic_range_eV": 0.0, "absorption_of_a_small_sphere_in_water_um2_per_um3": {"400 to 700 nm": 9.1, "700 to 1350 nm": 3.9}, "mean_interband_ε2_from_800_to_2500_nm": 44}, "structure": {"cell": {"a": 5.143, "c": 24.642}, "sites": [["Mg", "6c", 0, 0, 0.1401], ["Zr", "3a", 0, 0, 0], ["Zn", "3b", 0, 0, 0.5], ["Zn", "6c", 0, 0, 0.3332], ["Zn", "18h", 0.1648, 0.8352, 0.2497]], "relaxed_in": "r²SCAN", "starting_structure": "a calculated one from the Alexandria database"}, "ground_state": {"method": "r²SCAN", "program": "our DFT code", "energy_above_hull_meV_per_atom": 47, "magnetic_order": "none"}, "repeats": [{"of": "a metal's optical spectrum", "report": ["Where the record gives no value, any figure that this repeat has for it isn't a value either.", "Optical spectrum by independent particles, in VASP with r²SCAN, on the structure that r²SCAN relaxed in our DFT code, without local fields or spin–orbit coupling. It takes from our DFT code what the highest bands add to ε₁. The free electrons' damping isn't calculated, but taken as 0.1 eV. VASP smears the transitions by 0.25 eV, against 0.1 in our DFT code, so more of the lowest ones' absorption can show at 0.5 eV.", "The free electrons' plasma energy is 3.70 eV (3.9 across c and 3.3 along c). The plasmon is given for light polarised across c, where the crystal conducts best. That polarisation's ε₁ first rises through zero at 1.02 eV, but with an ε₂ of 35 that is too damped to count as a plasmon. The lowest zero that is sharp, or has little loss, is the plasmon at 13.26 eV.", "The transitions between bands give a mean ε₂ of 91 at 0.5 eV, 35 at 1 eV, 29 at 2 eV, 26 at 3 eV and 4.7 at 5 eV. For light polarised across c, their ε₂ is already over 1 at 0.3 eV, the lowest energy that is looked at, so no onset is given. A clear window, in which it stays under 1 just above the plasmon, is looked for only where the plasmon lies under 5 eV.", "At 633 nm (1.96 eV) the mean ε is 1.4 + 29i, which carries no surface plasmon at this wavelength, so that the quality −ε₁/ε₂ counts as 0, and a flat surface reflects 59%, as a mean over polarisations.", "It reflects 62% at 450 nm, 60% at 550 nm and 59% at 650 nm, with a dip to 59% at 614 nm. In daylight that is a lightness L* of 82, with a* = 0 (red is positive and green negative) and b* = −2 (yellow is positive and blue negative), for a chroma of 2.", "An opaque piece absorbs 37% of sunlight (AM1.5G), and a free film 10 nm thick, with its ε averaged over directions, would pass 14% of daylight.", "A sphere of it in water, far smaller than the wavelength, has a cross-section for absorption, in μm² for each μm³, of 9.2 from 400 to 700 nm and 3.9 from 700 to 1350 nm, as means over photon energy. It has no strong, clear peak between 0.5 and 5 eV, but rises to 61 by 5 eV. The sphere's plasmon needs ε₁ near −3.5 and a small ε₂.", "From 800 to 2500 nm the transitions between bands give a mean ε₂ of 46. Within that range their ε₂ is 91 at 0.5 eV, 52 at 0.75 eV, 35 at 1 eV, 36 at 1.25 eV and 36 at 1.5 eV.", "From 2.18 eV to 2.48 eV, ε₁ is negative for one polarisation and positive for another, and that is the widest of several such stretches. But to count as hyperbolic it has to be larger in size than ε₂ in both, and no such range is 0.05 eV wide. Within that stretch it comes nearest at 2.21 eV, where ε is 0.74 + 28i across c and −0.99 + 32i along c.", "These values are from the mean of the spectra on several k-meshes, whose plasma energies are 3.6, 3.7 and 3.8 eV."]}], "notes_on_the_results": {"notes": ["The free electrons' plasma energy is 3.59 eV (3.8 across c and 3.0 along c). The plasmon is given for light polarised across c, where the crystal conducts best. That polarisation's ε₁ first rises through zero at 1.00 eV, but with an ε₂ of 31 that is too damped to count as a plasmon. The lowest zero that is sharp, or has little loss, is the plasmon at 13.20 eV.", "Up to 8 eV, the mean ε₂ of the transitions between bands has a local peak of 39 at 1.4 eV. For light polarised across c, the ε₂ of the transitions between bands is already over 1 at 0.3 eV, the lowest energy that is looked at, so no onset is given. A clear window, in which it stays under 1 just above the plasmon, is looked for only where the plasmon lies under 5 eV.", "The absorption of a small sphere of it in water has no strong, clear peak between 0.5 and 5 eV, but rises to 63 μm² per μm³ by 5 eV. The sphere's plasmon needs ε₁ near −3.5 and a small ε₂.", "From 2.42 eV to 2.65 eV, ε₁ is negative for one polarisation and positive for another, and that is the widest of several such stretches. But to count as hyperbolic it has to be larger in size than ε₂ in both, and no such range is 0.05 eV wide. Within that stretch it comes nearest at 2.56 eV, where ε is 0.95 + 27i across c and −4.9 + 26i along c."]}, "run_times": {"this_property": ["Our DFT code, r²SCAN single point with independent-particle optics (12 atoms, 392 k-points, 134 bands, k·p interpolation between the k-points): 2.1 min on 4 vCPUs (AMD EPYC)."]}}